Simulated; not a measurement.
{"formula": "Bi8Ti4O21", "space_group": "C2", "property": "electric field gradients and quadrupole couplings", "method": {"name": "r²SCAN", "program": "dft", "known_error": "In our tests on 74 crystals, 83 quadrupole couplings of various elements lay typically 10% from the measured ones, and within 25% four times in five, though small ones can be far off."}, "notes": ["The gradients are for atoms at rest. Vzz is the tensor's principal value of largest size. A coupling is the size of eQVzz/h, for the isotope's tabulated quadrupole moment Q (Stone, IAEA, INDC(NDS)-0833, 2021, and for Bi arXiv:2503.19488). A site's number counts its element's sites in the structure's order. The gradients are calculated with harder PAW data than usual, which can change the gradients at elements other than Bi by about a tenth.", "Spin–orbit coupling is left out, which can move the gradients at and beside Bi. In our tests it moved some heavy elements' by next to nothing, and Bi's in Bi₂Se₃ by over half.", "The remaining notes are on the crystal's structure and ground state.", "The gap in r²SCAN is typically 20 to 30% too narrow, by our tests."], "caution": "Some of these results are doubtful; see the notes after them.", "values": {"sites": {"Bi1": {"Vzz_1e21_V_per_m2": -25.6, "asymmetry": 0.27, "Vzz_axis": "at 27° to its shortest bond (to O)", "isotope": "209Bi", "quadrupole_coupling_size_MHz": 261, "highest_NQR_line_MHz": 43.2}, "Bi2": {"Vzz_1e21_V_per_m2": -25.6, "asymmetry": 0.28, "Vzz_axis": "at 28° to its shortest bond (to O)", "isotope": "209Bi", "quadrupole_coupling_size_MHz": 261, "highest_NQR_line_MHz": 43.3}, "Bi3": {"Vzz_1e21_V_per_m2": -43.2, "asymmetry": 0.46, "Vzz_axis": "at 16° to its shortest bond (to O)", "isotope": "209Bi", "quadrupole_coupling_size_MHz": 441, "highest_NQR_line_MHz": 72.3}, "Bi4": {"Vzz_1e21_V_per_m2": -42.7, "asymmetry": 0.45, "Vzz_axis": "at 19° to its shortest bond (to O)", "isotope": "209Bi", "quadrupole_coupling_size_MHz": 435, "highest_NQR_line_MHz": 71.4}, "Bi5": {"Vzz_1e21_V_per_m2": -42.0, "asymmetry": 0.49, "Vzz_axis": "at 17° to its shortest bond (to O)", "isotope": "209Bi", "quadrupole_coupling_size_MHz": 428, "highest_NQR_line_MHz": 70.0}, "Bi6": {"Vzz_1e21_V_per_m2": -38.8, "asymmetry": 0.42, "Vzz_axis": "at 17° to its shortest bond (to O)", "isotope": "209Bi", "quadrupole_coupling_size_MHz": 396, "highest_NQR_line_MHz": 65.1}, "Bi7": {"Vzz_1e21_V_per_m2": -16.1, "asymmetry": 0.53, "Vzz_axis": "towards a neighbouring O", "isotope": "209Bi", "quadrupole_coupling_size_MHz": 165, "highest_NQR_line_MHz": 26.8}, "Bi8": {"Vzz_1e21_V_per_m2": -14.8, "asymmetry": 0.75, "Vzz_axis": "at 29° to its shortest bond (to O)", "isotope": "209Bi", "quadrupole_coupling_size_MHz": 152, "highest_NQR_line_MHz": 24.0}, "Ti1": {"Vzz_1e21_V_per_m2": -2.21, "asymmetry": 0.0, "isotope": "49Ti", "quadrupole_coupling_size_MHz": 13.2, "highest_NQR_line_MHz": 2.83}, "Ti2": {"Vzz_1e21_V_per_m2": -2.25, "asymmetry": 0.04, "isotope": "49Ti", "quadrupole_coupling_size_MHz": 13.4, "highest_NQR_line_MHz": 2.88}, "Ti3": {"Vzz_1e21_V_per_m2": 2.62, "asymmetry": 0.88, "isotope": "49Ti", "quadrupole_coupling_size_MHz": 15.6, "highest_NQR_line_MHz": 3.07}, "Ti4": {"Vzz_1e21_V_per_m2": 2.48, "asymmetry": 0.95, "isotope": "49Ti", "quadrupole_coupling_size_MHz": 14.8, "highest_NQR_line_MHz": 2.86}, "Ti5": {"Vzz_1e21_V_per_m2": 2.6, "asymmetry": 0.24, "isotope": "49Ti", "quadrupole_coupling_size_MHz": 15.5, "highest_NQR_line_MHz": 3.3}, "O1": {"Vzz_1e21_V_per_m2": -1.22, "asymmetry": 0.94, "isotope": "17O", "quadrupole_coupling_size_MHz": 0.752, "highest_NQR_line_MHz": 0.201}, "O2": {"Vzz_1e21_V_per_m2": -1.21, "asymmetry": 0.95, "isotope": "17O", "quadrupole_coupling_size_MHz": 0.751, "highest_NQR_line_MHz": 0.2}, "O3": {"Vzz_1e21_V_per_m2": 2.83, "asymmetry": 0.63, "isotope": "17O", "quadrupole_coupling_size_MHz": 1.75, "highest_NQR_line_MHz": 0.493}, "O4": {"Vzz_1e21_V_per_m2": 2.84, "asymmetry": 0.61, "isotope": "17O", "quadrupole_coupling_size_MHz": 1.76, "highest_NQR_line_MHz": 0.496}, "O5": {"Vzz_1e21_V_per_m2": -2.46, "asymmetry": 0.28, "isotope": "17O", "quadrupole_coupling_size_MHz": 1.52, "highest_NQR_line_MHz": 0.45}, "O6": {"Vzz_1e21_V_per_m2": -2.42, "asymmetry": 0.27, "isotope": "17O", "quadrupole_coupling_size_MHz": 1.5, "highest_NQR_line_MHz": 0.443}, "O7": {"Vzz_1e21_V_per_m2": -3.05, "asymmetry": 0.19, "isotope": "17O", "quadrupole_coupling_size_MHz": 1.89, "highest_NQR_line_MHz": 0.562}, "O8": {"Vzz_1e21_V_per_m2": -3.08, "asymmetry": 0.18, "isotope": "17O", "quadrupole_coupling_size_MHz": 1.9, "highest_NQR_line_MHz": 0.567}, "O9": {"Vzz_1e21_V_per_m2": -2.46, "asymmetry": 0.63, "isotope": "17O", "quadrupole_coupling_size_MHz": 1.52, "highest_NQR_line_MHz": 0.428}, "O10": {"Vzz_1e21_V_per_m2": -2.46, "asymmetry": 0.57, "isotope": "17O", "quadrupole_coupling_size_MHz": 1.52, "highest_NQR_line_MHz": 0.433}, "O11": {"Vzz_1e21_V_per_m2": -3.45, "asymmetry": 0.91, "isotope": "17O", "quadrupole_coupling_size_MHz": 2.13, "highest_NQR_line_MHz": 0.573}, "O12": {"Vzz_1e21_V_per_m2": -3.18, "asymmetry": 0.96, "isotope": "17O", "quadrupole_coupling_size_MHz": 1.97, "highest_NQR_line_MHz": 0.524}, "O13": {"Vzz_1e21_V_per_m2": -3.3, "asymmetry": 0.8, "isotope": "17O", "quadrupole_coupling_size_MHz": 2.04, "highest_NQR_line_MHz": 0.558}, "O14": {"Vzz_1e21_V_per_m2": -3.59, "asymmetry": 0.63, "isotope": "17O", "quadrupole_coupling_size_MHz": 2.22, "highest_NQR_line_MHz": 0.625}, "O15": {"Vzz_1e21_V_per_m2": 12.0, "asymmetry": 0.21, "isotope": "17O", "quadrupole_coupling_size_MHz": 7.4, "highest_NQR_line_MHz": 2.2}, "O16": {"Vzz_1e21_V_per_m2": -2.15, "asymmetry": 0.59, "isotope": "17O", "quadrupole_coupling_size_MHz": 1.33, "highest_NQR_line_MHz": 0.377}, "O17": {"Vzz_1e21_V_per_m2": 8.06, "asymmetry": 0.19, "isotope": "17O", "quadrupole_coupling_size_MHz": 4.99, "highest_NQR_line_MHz": 1.49}, "O18": {"Vzz_1e21_V_per_m2": 8.83, "asymmetry": 0.57, "isotope": "17O", "quadrupole_coupling_size_MHz": 5.47, "highest_NQR_line_MHz": 1.55}, "O19": {"Vzz_1e21_V_per_m2": 6.56, "asymmetry": 0.31, "isotope": "17O", "quadrupole_coupling_size_MHz": 4.06, "highest_NQR_line_MHz": 1.2}, "O20": {"Vzz_1e21_V_per_m2": 8.98, "asymmetry": 0.27, "isotope": "17O", "quadrupole_coupling_size_MHz": 5.56, "highest_NQR_line_MHz": 1.64}, "O21": {"Vzz_1e21_V_per_m2": 5.25, "asymmetry": 0.89, "isotope": "17O", "quadrupole_coupling_size_MHz": 3.25, "highest_NQR_line_MHz": 0.875}}}, "structure": {"cell": {"a": 59.196, "b": 5.489, "c": 5.446, "beta": 95.14}, "sites": [["Bi", "4c", 0.0369, 0, 0.0368], ["Bi", "4c", 0.0369, 0.5001, 0.535], ["Bi", "4c", 0.118, 0.4759, 0.5875], ["Bi", "4c", 0.1181, 0.9787, 0.1379], ["Bi", "4c", 0.1612, 0.4806, 0.13], ["Bi", "4c", 0.1613, 0.9791, 0.6786], ["Bi", "4c", 0.2117, 0.5643, 0.7088], ["Bi", "4c", 0.2481, 0.5048, 0.2457], ["Ti", "2a", 0, 0.545, 0], ["Ti", "2b", 0, 0.045, 0.5], ["Ti", "4c", 0.0711, 0.0503, 0.5717], ["Ti", "4c", 0.0711, 0.5501, 0.0669], ["Ti", "4c", 0.2095, 0.0574, 0.2053], ["O", "4c", 0.0051, 0.3325, 0.2596], ["O", "4c", 0.0051, 0.8326, 0.2504], ["O", "4c", 0.0326, 0.097, 0.6012], ["O", "4c", 0.0326, 0.5971, 0.9623], ["O", "4c", 0.0612, 0.3011, 0.2877], ["O", "4c", 0.0613, 0.8011, 0.3315], ["O", "4c", 0.0688, 0.3609, 0.7741], ["O", "4c", 0.0689, 0.8607, 0.8599], ["O", "4c", 0.1004, 0.0623, 0.5383], ["O", "4c", 0.1004, 0.558, 0.1579], ["O", "4c", 0.1395, 0.2545, 0.372], ["O", "4c", 0.1397, 0.2564, 0.8747], ["O", "4c", 0.1396, 0.7561, 0.3965], ["O", "4c", 0.1399, 0.7578, 0.8989], ["O", "4c", 0.1778, 0.5605, 0.7375], ["O", "4c", 0.1805, 0.0643, 0.1012], ["O", "4c", 0.2105, 0.8982, 0.5121], ["O", "4c", 0.2126, 0.3785, 0.3767], ["O", "4c", 0.2216, 0.7943, 0.0211], ["O", "4c", 0.223, 0.28, 0.9474], ["O", "4c", 0.2477, 0.599, 0.662]], "relaxed_in": "r²SCAN", "starting_structure": "a guess, made by putting other elements into another crystal's structure, and relaxing or resizing it with learned potentials"}, "ground_state": {"method": "r²SCAN", "program": "dft", "energy_above_hull_meV_per_atom": 5, "magnetic_order": "none"}, "notes_on_the_results": {"notes": ["By Löwdin's projections, Bi3's p orbital along the axis of Vzz holds 0.61 electrons, and the two across it 0.50 each on average; Bi4's p orbital along the axis of Vzz holds 0.62 electrons, and the two across it 0.50 each on average; Bi5's p orbital along the axis of Vzz holds 0.62 electrons, and the two across it 0.51 each on average. These counts move charge from anions to cations, so they compare only between sites with like neighbours, and to about 0.03 electron. In our tests an imbalance of under 0.2 electron followed the gradient poorly.", "Where the asymmetry is near 1, Vzz's sign and axis say little."]}, "run_times": {"this_property": ["r²SCAN single point with electric field gradients (66 atoms, 49 k-points, 800 eV cutoff): 3.8 min on 16 vCPUs (AMD EPYC).", "r²SCAN single point (66 atoms, 49 k-points): 2.1 min on 16 vCPUs (AMD EPYC).", "Together these used 95 vCPU-minutes."]}}